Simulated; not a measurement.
{"material": "amorphous Sc₀.₈Al₀.₂O₁.₅ on 4H-SiC", "family": "amorphous insulators on GaN and silicon carbide", "design": {"channel": "4H-SiC", "host": "Sc", "guest": "Al", "share": 0.2, "nitrogen": 0}, "what": "one periodic stack of amorphous Sc₀.₈Al₀.₂O₁.₅ and 4H-SiC(0001), with two interfaces", "formula": "Al8Sc32C120H24O72Si120", "method": "Quenched from the melt with the learned potential PET-MAD, and partly relaxed in r²SCAN with the channel's inner planes held. The barriers use this stack's line-up, HSE06 edges for the channel, and dielectric-dependent PBE0 edges for the vibrating glass. The channel is two mirrored halves, whose backs are capped with hydrogen and face each other across a gap.", "check_against_measurements": {"summary": "Barriers for holes were compared with 18 photoemission values from three groups, mostly of simple oxides on GaN. A change of insulator within one group's values was 0.63 eV off, against 1.03 eV for predicting no change, but among the metal oxides alone it was hardly better than predicting no change. Barriers for electrons failed the same check (1.6 eV off, no better than no change), and oxynitrides, the interface's own dipole and the other properties are unchecked.", "properties": {"barrier for holes": {"bar": "missed, with an error in a change of 0.63 eV, where 0.5 was allowed and predicting no change gives 1.03", "least_change_taken_as_resolved": "0.65 eV"}}, "failed": {"barrier for electrons": "an error in a change of 1.63 eV, against a bar of 0.50 and 1.60 for predicting no change"}}, "known_limit": "Against 12 measured cases on GaN and SiC, ten of this method's conduction edges were within about 0.8 eV, as often high as low. MgO's was about 3 eV too low, and that of an oxide of Al and Ti 1.5 eV too high. So a change in the barrier for electrons between insulators was no better than predicting none.", "caveats": ["By our own rule, a cell is partly crystallised if its cations' strongest Bragg peak is over half a perfect crystal's. Glassy ones have 0.15 to 0.4 of it, and some lie between.", "The hybrid's gaps of these glasses can miss those of real films by about 2 eV either way. Silica's is 9.9 eV against a measured 8.9 (Afanas'ev and Stesmans, 2000), and MgO's barriers on GaN are 2.3 eV for holes and 0.1 for electrons, against a measured 1.2 and 2.8 (Supardan and colleagues, 2019)."], "quench_ps": 13.8, "partly_crystallised": false, "strongest_bragg_peak_of_the_cations": 0.37, "barriers_ev": {"electrons": 0.885, "holes": 2.014}, "r2scan_gap_at_one_k_point_ev": 2.602, "largest_force_left_ev_angstrom": 0.096, "structure_from_learned_potential": {"lattice_angstrom": [[9.228, 5.328, 0.0], [-9.228, 5.328, 0.0], [0.0, 0.0, 46.156]], "sites_fractional": [["Si", 0.9962, 0.4955, 0.5935], ["Si", 0.1636, 0.8334, 0.5932], ["Si", 0.0019, 0.0048, 0.5929], ["Si", 0.1657, 0.3331, 0.5942], ["Si", 0.3331, 0.6676, 0.5947], ["Si", 0.332, 0.1682, 0.5933], ["Si", 0.5017, 0.5029, 0.5956], ["Si", 0.6651, 0.8331, 0.5954], ["Si", 0.4977, 0.9982, 0.5937], ["Si", 0.6652, 0.3335, 0.595], ["Si", 0.8327, 0.6713, 0.5962], ["Si", 0.8332, 0.1678, 0.5932], ["C", 0.1642, 0.6658, 0.5806], ["C", 0.3317, 0.0004, 0.5804], ["C", 0.1678, 0.1694, 0.5794], ["C", 0.3336, 0.5005, 0.5814], ["C", 0.4992, 0.8332, 0.5806], ["C", 0.4996, 0.3348, 0.581], ["C", 0.6666, 0.6676, 0.581], ["C", 0.8322, 0.0001, 0.5807], ["C", 0.6649, 0.1669, 0.5804], ["C", 0.8314, 0.5019, 0.5817], ["C", 0.9983, 0.8348, 0.5804], ["C", 0.0003, 0.3328, 0.5796], ["Si", 0.1663, 0.6664, 0.5394], ["Si", 0.333, 0.0001, 0.5392], ["Si", 0.167, 0.1674, 0.5389], ["Si", 0.3336, 0.5002, 0.5399], ["Si", 0.5, 0.8331, 0.5396], ["Si", 0.5001, 0.334, 0.5397], ["Si", 0.6667, 0.6667, 0.5399], ["Si", 0.8327, 0.9996, 0.5395], ["Si", 0.6662, 0.1667, 0.5394], ["Si", 0.8326, 0.5006, 0.5399], ["Si", 0.9992, 0.8331, 0.5394], ["Si", 0.0003, 0.3333, 0.539], ["C", 0.1667, 0.5, 0.5257], ["C", 0.3333, 0.8333, 0.5257], ["C", 0.1667, 1.0, 0.5257], ["C", 0.3333, 0.3333, 0.5257], ["C", 0.5, 0.6667, 0.5257], ["C", 0.5, 0.1667, 0.5257], ["C", 0.6667, 0.5, 0.5257], ["C", 0.8333, 0.8333, 0.5257], ["C", 0.6667, 1.0, 0.5257], ["C", 0.8333, 0.3333, 0.5257], ["C", 0.0, 0.6667, 0.5257], ["C", 0.0, 0.1667, 0.5257], ["Si", 0.1667, 0.5, 0.4846], ["Si", 0.3333, 0.8333, 0.4846], ["Si", 0.1667, 1.0, 0.4846], ["Si", 0.3333, 0.3333, 0.4846], ["Si", 0.5, 0.6667, 0.4846], ["Si", 0.5, 0.1667, 0.4846], ["Si", 0.6667, 0.5, 0.4846], ["Si", 0.8333, 0.8333, 0.4846], ["Si", 0.6667, 1.0, 0.4846], ["Si", 0.8333, 0.3333, 0.4846], ["Si", 0.0, 0.6667, 0.4846], ["Si", 0.0, 0.1667, 0.4846], ["C", 0.1667, 0.6667, 0.471], ["C", 0.3333, 0.0, 0.471], ["C", 0.1667, 0.1667, 0.471], ["C", 0.3333, 0.5, 0.471], ["C", 0.5, 0.8333, 0.471], ["C", 0.5, 0.3333, 0.471], ["C", 0.6667, 0.6667, 0.471], ["C", 0.8333, 0.0, 0.471], ["C", 0.6667, 0.1667, 0.471], ["C", 0.8333, 0.5, 0.471], ["C", 0.0, 0.8333, 0.471], ["C", 0.0, 0.3333, 0.471], ["Si", 0.1667, 0.6667, 0.4301], ["Si", 0.3333, 0.0, 0.4301], ["Si", 0.1667, 0.1667, 0.4301], ["Si", 0.3333, 0.5, 0.4301], ["Si", 0.5, 0.8333, 0.4301], ["Si", 0.5, 0.3333, 0.4301], ["Si", 0.6667, 0.6667, 0.4301], ["Si", 0.8333, 0.0, 0.4301], ["Si", 0.6667, 0.1667, 0.4301], ["Si", 0.8333, 0.5, 0.4301], ["Si", 0.0, 0.8333, 0.4301], ["Si", 0.0, 0.3333, 0.4301], ["C", 1.0, 0.5, 0.4166], ["C", 0.1667, 0.8333, 0.4166], ["C", 0.0, 0.0, 0.4166], ["C", 0.1667, 0.3333, 0.4166], ["C", 0.3333, 0.6667, 0.4166], ["C", 0.3333, 0.1667, 0.4166], ["C", 0.5, 0.5, 0.4166], ["C", 0.6667, 0.8333, 0.4166], ["C", 0.5, 1.0, 0.4166], ["C", 0.6667, 0.3333, 0.4166], ["C", 0.8333, 0.6667, 0.4166], ["C", 0.8333, 0.1667, 0.4166], ["Si", 1.0, 0.5, 0.3755], ["Si", 0.1667, 0.8333, 0.3755], ["Si", 0.0, 0.0, 0.3755], ["Si", 0.1667, 0.3333, 0.3755], ["Si", 0.3333, 0.6667, 0.3755], ["Si", 0.3333, 0.1667, 0.3755], ["Si", 0.5, 0.5, 0.3755], ["Si", 0.6667, 0.8333, 0.3755], ["Si", 0.5, 1.0, 0.3755], ["Si", 0.6667, 0.3333, 0.3755], ["Si", 0.8333, 0.6667, 0.3755], ["Si", 0.8333, 0.1667, 0.3755], ["C", 0.1667, 0.6667, 0.3619], ["C", 0.3333, 0.0, 0.3619], ["C", 0.1667, 0.1667, 0.3619], ["C", 0.3333, 0.5, 0.3619], ["C", 0.5, 0.8333, 0.3619], ["C", 0.5, 0.3333, 0.3619], ["C", 0.6667, 0.6667, 0.3619], ["C", 0.8333, 0.0, 0.3619], ["C", 0.6667, 0.1667, 0.3619], ["C", 0.8333, 0.5, 0.3619], ["C", 0.0, 0.8333, 0.3619], ["C", 0.0, 0.3333, 0.3619], ["H", 0.1667, 0.6667, 0.3387], ["H", 0.3333, 0.0, 0.3387], ["H", 0.1667, 0.1667, 0.3387], ["H", 0.3333, 0.5, 0.3387], ["H", 0.5, 0.8333, 0.3387], ["H", 0.5, 0.3333, 0.3387], ["H", 0.6667, 0.6667, 0.3387], ["H", 0.8333, 0.0, 0.3387], ["H", 0.6667, 0.1667, 0.3387], ["H", 0.8333, 0.5, 0.3387], ["H", 0.0, 0.8333, 0.3387], ["H", 0.0, 0.3333, 0.3387], ["Si", 0.0051, 0.5038, 0.0011], ["Si", 0.165, 0.8344, 0.9997], ["Si", 0.9968, 0.9995, 0.0008], ["Si", 0.1662, 0.3361, 0.0001], ["Si", 0.3329, 0.6673, 0.9999], ["Si", 0.3327, 0.1667, 1.0], ["Si", 0.5002, 0.5014, 0.9996], ["Si", 0.6668, 0.8341, 0.0001], ["Si", 0.4999, 0.0023, 0.9995], ["Si", 0.6707, 0.3341, 0.9998], ["Si", 0.8335, 0.6709, 0.9996], ["Si", 0.8326, 0.1722, 0.0008], ["C", 0.1685, 0.6696, 0.0138], ["C", 0.3323, 0.0009, 0.0136], ["C", 0.1657, 0.1682, 0.013], ["C", 0.3336, 0.5004, 0.0135], ["C", 0.4996, 0.834, 0.0129], ["C", 0.5021, 0.3344, 0.0125], ["C", 0.6659, 0.6669, 0.0138], ["C", 0.832, 0.0032, 0.0134], ["C", 0.6665, 0.1686, 0.0142], ["C", 0.8356, 0.5031, 0.0128], ["C", 0.9987, 0.8347, 0.014], ["C", 0.0014, 0.3357, 0.0144], ["Si", 0.1672, 0.6674, 0.0547], ["Si", 0.3331, 0.0001, 0.0544], ["Si", 0.1665, 0.1668, 0.0544], ["Si", 0.3335, 0.5001, 0.0545], ["Si", 0.4998, 0.8333, 0.0542], ["Si", 0.5006, 0.3334, 0.0542], ["Si", 0.6664, 0.6666, 0.0545], ["Si", 0.8329, 0.0005, 0.0546], ["Si", 0.6665, 0.167, 0.0548], ["Si", 0.8336, 0.5006, 0.0543], ["Si", 0.9997, 0.8335, 0.0546], ["Si", 0.0004, 0.3337, 0.055], ["C", 0.1667, 0.5, 0.0681], ["C", 0.3333, 0.8333, 0.0681], ["C", 0.1667, 1.0, 0.0681], ["C", 0.3333, 0.3333, 0.0681], ["C", 0.5, 0.6667, 0.0681], ["C", 0.5, 0.1667, 0.0681], ["C", 0.6667, 0.5, 0.0681], ["C", 0.8333, 0.8333, 0.0681], ["C", 0.6667, 1.0, 0.0681], ["C", 0.8333, 0.3333, 0.0681], ["C", 0.0, 0.6667, 0.0681], ["C", 0.0, 0.1667, 0.0681], ["Si", 0.1667, 0.5, 0.1091], ["Si", 0.3333, 0.8333, 0.1091], ["Si", 0.1667, 1.0, 0.1091], ["Si", 0.3333, 0.3333, 0.1091], ["Si", 0.5, 0.6667, 0.1091], ["Si", 0.5, 0.1667, 0.1091], ["Si", 0.6667, 0.5, 0.1091], ["Si", 0.8333, 0.8333, 0.1091], ["Si", 0.6667, 1.0, 0.1091], ["Si", 0.8333, 0.3333, 0.1091], ["Si", 0.0, 0.6667, 0.1091], ["Si", 0.0, 0.1667, 0.1091], ["C", 0.1667, 0.6667, 0.1228], ["C", 0.3333, 0.0, 0.1228], ["C", 0.1667, 0.1667, 0.1228], ["C", 0.3333, 0.5, 0.1228], ["C", 0.5, 0.8333, 0.1228], ["C", 0.5, 0.3333, 0.1228], ["C", 0.6667, 0.6667, 0.1228], ["C", 0.8333, 0.0, 0.1228], ["C", 0.6667, 0.1667, 0.1228], ["C", 0.8333, 0.5, 0.1228], ["C", 0.0, 0.8333, 0.1228], ["C", 0.0, 0.3333, 0.1228], ["Si", 0.1667, 0.6667, 0.1637], ["Si", 0.3333, 0.0, 0.1637], ["Si", 0.1667, 0.1667, 0.1637], ["Si", 0.3333, 0.5, 0.1637], ["Si", 0.5, 0.8333, 0.1637], ["Si", 0.5, 0.3333, 0.1637], ["Si", 0.6667, 0.6667, 0.1637], ["Si", 0.8333, 0.0, 0.1637], ["Si", 0.6667, 0.1667, 0.1637], ["Si", 0.8333, 0.5, 0.1637], ["Si", 0.0, 0.8333, 0.1637], ["Si", 0.0, 0.3333, 0.1637], ["C", 1.0, 0.5, 0.1772], ["C", 0.1667, 0.8333, 0.1772], ["C", 0.0, 0.0, 0.1772], ["C", 0.1667, 0.3333, 0.1772], ["C", 0.3333, 0.6667, 0.1772], ["C", 0.3333, 0.1667, 0.1772], ["C", 0.5, 0.5, 0.1772], ["C", 0.6667, 0.8333, 0.1772], ["C", 0.5, 1.0, 0.1772], ["C", 0.6667, 0.3333, 0.1772], ["C", 0.8333, 0.6667, 0.1772], ["C", 0.8333, 0.1667, 0.1772], ["Si", 1.0, 0.5, 0.2182], ["Si", 0.1667, 0.8333, 0.2182], ["Si", 0.0, 0.0, 0.2182], ["Si", 0.1667, 0.3333, 0.2182], ["Si", 0.3333, 0.6667, 0.2182], ["Si", 0.3333, 0.1667, 0.2182], ["Si", 0.5, 0.5, 0.2182], ["Si", 0.6667, 0.8333, 0.2182], ["Si", 0.5, 1.0, 0.2182], ["Si", 0.6667, 0.3333, 0.2182], ["Si", 0.8333, 0.6667, 0.2182], ["Si", 0.8333, 0.1667, 0.2182], ["C", 0.1667, 0.6667, 0.2319], ["C", 0.3333, 0.0, 0.2319], ["C", 0.1667, 0.1667, 0.2319], ["C", 0.3333, 0.5, 0.2319], ["C", 0.5, 0.8333, 0.2319], ["C", 0.5, 0.3333, 0.2319], ["C", 0.6667, 0.6667, 0.2319], ["C", 0.8333, 0.0, 0.2319], ["C", 0.6667, 0.1667, 0.2319], ["C", 0.8333, 0.5, 0.2319], ["C", 0.0, 0.8333, 0.2319], ["C", 0.0, 0.3333, 0.2319], ["H", 0.1667, 0.6667, 0.2551], ["H", 0.3333, 0.0, 0.2551], ["H", 0.1667, 0.1667, 0.2551], ["H", 0.3333, 0.5, 0.2551], ["H", 0.5, 0.8333, 0.2551], ["H", 0.5, 0.3333, 0.2551], ["H", 0.6667, 0.6667, 0.2551], ["H", 0.8333, 0.0, 0.2551], ["H", 0.6667, 0.1667, 0.2551], ["H", 0.8333, 0.5, 0.2551], ["H", 0.0, 0.8333, 0.2551], ["H", 0.0, 0.3333, 0.2551], ["O", 0.8339, 0.1786, 0.6285], ["O", 0.6072, 0.5146, 0.6873], ["O", 0.8014, 0.1167, 0.8035], ["O", 0.5401, 0.6211, 0.7543], ["O", 0.4903, 0.7916, 0.9001], ["O", 0.6775, 0.6798, 0.9199], ["Sc", 0.606, 0.6824, 0.6628], ["Sc", 0.1682, 0.9892, 0.9393], ["O", 0.316, 0.2895, 0.68], ["O", 0.1557, 0.9347, 0.8654], ["O", 0.4422, 0.1284, 0.8422], ["O", 0.8275, 0.6785, 0.9641], ["Sc", 0.5085, 0.1431, 0.9336], ["O", 0.5371, 0.1555, 0.7808], ["O", 0.162, 0.3427, 0.9638], ["O", 0.8136, 0.2782, 0.8483], ["O", 0.6066, 0.1057, 0.9013], ["Sc", 0.3035, 0.6218, 0.8831], ["O", 0.9819, 0.8529, 0.9167], ["Sc", 0.9629, 0.1997, 0.8335], ["Sc", 0.0093, 0.6826, 0.9092], ["O", 0.5698, 0.9694, 0.8486], ["O", 0.5106, 0.505, 0.6313], ["Al", 0.173, 0.5128, 0.9415], ["Sc", 0.4094, 0.9938, 0.875], ["Sc", 0.4713, 0.498, 0.7197], ["O", 0.324, 0.6516, 0.9644], ["Sc", 0.0672, 0.9069, 0.7749], ["O", 0.6606, 0.8272, 0.6303], ["O", 0.1454, 0.1585, 0.9165], ["Al", 0.1199, 0.7756, 0.8462], ["O", 0.9858, 0.9939, 0.9649], ["O", 0.8925, 0.8922, 0.7874], ["O", 0.807, 0.1918, 0.6842], ["O", 0.8401, 0.4806, 0.9176], ["O", 0.3228, 0.1681, 0.6297], ["O", 0.3944, 0.594, 0.8463], ["O", 0.3253, 0.6675, 0.63], ["O", 0.9733, 0.3329, 0.9186], ["Sc", 0.3273, 0.9938, 0.6562], ["Sc", 0.7579, 0.9523, 0.7778], ["Al", 0.3981, 0.1704, 0.7617], ["O", 0.3269, 0.168, 0.9641], ["O", 0.015, 0.4976, 0.9651], ["Sc", 0.0327, 0.0257, 0.8805], ["O", 0.5027, 0.3305, 0.9191], ["Al", 0.2304, 0.4827, 0.8256], ["O", 0.5063, 0.0153, 0.9651], ["O", 0.8669, 0.0411, 0.8636], ["O", 0.6581, 0.3258, 0.6308], ["O", 0.2854, 0.7791, 0.8561], ["Sc", 0.5093, 0.3492, 0.66], ["Sc", 0.331, 0.3308, 0.9336], ["O", 0.8406, 0.6927, 0.6318], ["Sc", 0.4366, 0.7827, 0.8269], ["Sc", 0.1882, 0.1346, 0.7088], ["O", 0.8268, 0.9825, 0.9191], ["Sc", 0.2433, 0.0775, 0.829], ["O", 0.3381, 0.7903, 0.739], ["O", 0.2414, 0.1148, 0.7843], ["O", 0.0393, 0.1366, 0.7374], ["O", 0.1335, 0.851, 0.8118], ["O", 0.1355, 0.161, 0.8479], ["Sc", 0.271, 0.6218, 0.7058], ["O", 0.6735, 0.8274, 0.9648], ["Al", 0.8603, 0.3621, 0.9444], ["O", 0.021, 0.0234, 0.6284], ["Sc", 0.3918, 0.6649, 0.765], ["O", 0.1543, 0.8341, 0.965], ["Sc", 0.5297, 0.999, 0.7527], ["O", 0.0415, 0.1641, 0.6792], ["O", 0.1549, 0.0025, 0.6744], ["O", 0.4518, 0.6451, 0.6927], ["Sc", 0.9925, 0.3112, 0.6591], ["O", 0.2762, 0.6269, 0.8014], ["Al", 0.175, 0.1774, 0.6511], ["O", 0.256, 0.485, 0.7392], ["O", 0.1087, 0.8922, 0.733], ["O", 0.3172, 0.5051, 0.9188], ["O", 0.1414, 0.3292, 0.8032], ["O", 0.4972, 0.4987, 0.9637], ["Sc", 0.6605, 0.1592, 0.6533], ["O", 0.1553, 0.3141, 0.6301], ["Sc", 0.1574, 0.6532, 0.6491], ["Sc", 0.6403, 0.1487, 0.8226], ["O", 0.2571, 0.8089, 0.6857], ["O", 0.3927, 0.057, 0.7326], ["O", 0.6908, 0.3383, 0.9633], ["O", 0.9972, 0.4823, 0.6291], ["O", 0.8414, 0.1988, 0.9654], ["Sc", 0.6707, 0.5042, 0.9353], ["O", 0.162, 0.832, 0.6293], ["O", 0.4913, 0.9994, 0.6295], ["O", 0.1116, 0.4354, 0.8563], ["O", 0.4969, 0.157, 0.6751], ["O", 0.7982, 0.8626, 0.6841], ["Sc", 0.5072, 0.6944, 0.9356], ["O", 0.711, 0.0113, 0.7392], ["O", 0.9857, 0.629, 0.8668], ["O", 0.3247, 0.0074, 0.9139], ["O", 0.3593, 0.2909, 0.7417], ["Al", 0.8255, 0.8324, 0.9397], ["Sc", 0.6844, 0.9798, 0.8874], ["Sc", 0.9449, 0.8655, 0.6578], ["O", 0.1082, 0.5021, 0.6806], ["Sc", 0.9753, 0.161, 0.9375], ["O", 0.1542, 0.6197, 0.913], ["Sc", 0.9383, 0.4177, 0.877], ["Sc", 0.1819, 0.2932, 0.7624], ["O", 0.5342, 0.8679, 0.7869], ["Sc", 0.8555, 0.0564, 0.7048], ["Al", 0.2568, 0.8825, 0.7205]]}, "structure_after_r2scan": {"lattice_angstrom": [[9.228, 5.328, 0.0], [-9.228, 5.328, 0.0], [0.0, 0.0, 46.156]], "sites_fractional": [["Si", 0.9968, 0.4949, 0.5935], ["Si", 0.1638, 0.832, 0.5933], ["Si", 0.0032, 0.0036, 0.5929], ["Si", 0.1664, 0.3329, 0.5931], ["Si", 0.3339, 0.6667, 0.5943], ["Si", 0.3327, 0.1666, 0.593], ["Si", 0.5034, 0.502, 0.5953], ["Si", 0.6648, 0.832, 0.5952], ["Si", 0.4989, 0.9974, 0.5934], ["Si", 0.6663, 0.3322, 0.5947], ["Si", 0.8329, 0.6708, 0.596], ["Si", 0.8339, 0.1672, 0.5929], ["C", 0.1647, 0.6652, 0.5805], ["C", 0.3321, 0.999, 0.5804], ["C", 0.1685, 0.1683, 0.5792], ["C", 0.335, 0.5001, 0.5812], ["C", 0.4997, 0.8327, 0.5803], ["C", 0.5004, 0.3335, 0.581], ["C", 0.6672, 0.6671, 0.5808], ["C", 0.8333, 0.9993, 0.5808], ["C", 0.6657, 0.166, 0.5802], ["C", 0.8321, 0.5014, 0.5818], ["C", 0.9992, 0.834, 0.5805], ["C", 0.0005, 0.3326, 0.5793], ["Si", 0.1662, 0.6663, 0.5394], ["Si", 0.333, 0.9996, 0.5392], ["Si", 0.167, 0.167, 0.5388], ["Si", 0.334, 0.5001, 0.5397], ["Si", 0.5, 0.833, 0.5395], ["Si", 0.5002, 0.3337, 0.5396], ["Si", 0.6668, 0.6666, 0.5398], ["Si", 0.833, 0.9994, 0.5396], ["Si", 0.6663, 0.1665, 0.5393], ["Si", 0.8327, 0.5005, 0.54], ["Si", 0.9993, 0.8329, 0.5394], ["Si", 0.0002, 0.3332, 0.5389], ["C", 0.1667, 0.5, 0.5257], ["C", 0.3333, 0.8333, 0.5257], ["C", 0.1667, 1.0, 0.5257], ["C", 0.3333, 0.3333, 0.5257], ["C", 0.5, 0.6667, 0.5257], ["C", 0.5, 0.1667, 0.5257], ["C", 0.6667, 0.5, 0.5257], ["C", 0.8333, 0.8333, 0.5257], ["C", 0.6667, 1.0, 0.5257], ["C", 0.8333, 0.3333, 0.5257], ["C", 0.0, 0.6667, 0.5257], ["C", 0.0, 0.1667, 0.5257], ["Si", 0.1667, 0.5, 0.4846], ["Si", 0.3333, 0.8333, 0.4846], ["Si", 0.1667, 1.0, 0.4846], ["Si", 0.3333, 0.3333, 0.4846], ["Si", 0.5, 0.6667, 0.4846], ["Si", 0.5, 0.1667, 0.4846], ["Si", 0.6667, 0.5, 0.4846], ["Si", 0.8333, 0.8333, 0.4846], ["Si", 0.6667, 1.0, 0.4846], ["Si", 0.8333, 0.3333, 0.4846], ["Si", 0.0, 0.6667, 0.4846], ["Si", 0.0, 0.1667, 0.4846], ["C", 0.1667, 0.6667, 0.471], ["C", 0.3333, 0.0, 0.471], ["C", 0.1667, 0.1667, 0.471], ["C", 0.3333, 0.5, 0.471], ["C", 0.5, 0.8333, 0.471], ["C", 0.5, 0.3333, 0.471], ["C", 0.6667, 0.6667, 0.471], ["C", 0.8333, 0.0, 0.471], ["C", 0.6667, 0.1667, 0.471], ["C", 0.8333, 0.5, 0.471], ["C", 0.0, 0.8333, 0.471], ["C", 0.0, 0.3333, 0.471], ["Si", 0.1667, 0.6667, 0.4301], ["Si", 0.3333, 0.0, 0.4301], ["Si", 0.1667, 0.1667, 0.4301], ["Si", 0.3333, 0.5, 0.4301], ["Si", 0.5, 0.8333, 0.4301], ["Si", 0.5, 0.3333, 0.4301], ["Si", 0.6667, 0.6667, 0.4301], ["Si", 0.8333, 0.0, 0.4301], ["Si", 0.6667, 0.1667, 0.4301], ["Si", 0.8333, 0.5, 0.4301], ["Si", 0.0, 0.8333, 0.4301], ["Si", 0.0, 0.3333, 0.4301], ["C", 1.0, 0.5, 0.4166], ["C", 0.1667, 0.8333, 0.4166], ["C", 0.0, 0.0, 0.4166], ["C", 0.1667, 0.3333, 0.4166], ["C", 0.3333, 0.6667, 0.4166], ["C", 0.3333, 0.1667, 0.4166], ["C", 0.5, 0.5, 0.4166], ["C", 0.6667, 0.8333, 0.4166], ["C", 0.5, 1.0, 0.4166], ["C", 0.6667, 0.3333, 0.4166], ["C", 0.8333, 0.6667, 0.4166], ["C", 0.8333, 0.1667, 0.4166], ["Si", 1.0, 0.5, 0.3755], ["Si", 0.1667, 0.8333, 0.3755], ["Si", 0.0, 0.0, 0.3755], ["Si", 0.1667, 0.3333, 0.3755], ["Si", 0.3333, 0.6667, 0.3755], ["Si", 0.3333, 0.1667, 0.3755], ["Si", 0.5, 0.5, 0.3755], ["Si", 0.6667, 0.8333, 0.3755], ["Si", 0.5, 1.0, 0.3755], ["Si", 0.6667, 0.3333, 0.3755], ["Si", 0.8333, 0.6667, 0.3755], ["Si", 0.8333, 0.1667, 0.3755], ["C", 0.1667, 0.6667, 0.3619], ["C", 0.3333, 0.0, 0.3619], ["C", 0.1667, 0.1667, 0.3619], ["C", 0.3333, 0.5, 0.3619], ["C", 0.5, 0.8333, 0.3619], ["C", 0.5, 0.3333, 0.3619], ["C", 0.6667, 0.6667, 0.3619], ["C", 0.8333, 0.0, 0.3619], ["C", 0.6667, 0.1667, 0.3619], ["C", 0.8333, 0.5, 0.3619], ["C", 0.0, 0.8333, 0.3619], ["C", 0.0, 0.3333, 0.3619], ["H", 0.1667, 0.6667, 0.3387], ["H", 0.3333, 0.0, 0.3387], ["H", 0.1667, 0.1667, 0.3387], ["H", 0.3333, 0.5, 0.3387], ["H", 0.5, 0.8333, 0.3387], ["H", 0.5, 0.3333, 0.3387], ["H", 0.6667, 0.6667, 0.3387], ["H", 0.8333, 0.0, 0.3387], ["H", 0.6667, 0.1667, 0.3387], ["H", 0.8333, 0.5, 0.3387], ["H", 0.0, 0.8333, 0.3387], ["H", 0.0, 0.3333, 0.3387], ["Si", 0.0039, 0.5006, 0.0005], ["Si", 0.1648, 0.8319, 0.9996], ["Si", 0.9962, 0.9969, 0.0003], ["Si", 0.1652, 0.3342, 0.9999], ["Si", 0.3339, 0.6667, 0.0002], ["Si", 0.3319, 0.164, 0.9997], ["Si", 0.4997, 0.4992, 0.9994], ["Si", 0.6668, 0.8322, 0.9997], ["Si", 0.4996, 0.0007, 0.9991], ["Si", 0.6701, 0.3314, 0.9996], ["Si", 0.8332, 0.6686, 0.9994], ["Si", 0.8322, 0.1695, 0.0006], ["C", 0.1677, 0.6669, 0.0134], ["C", 0.3321, 0.999, 0.0134], ["C", 0.1652, 0.1664, 0.0126], ["C", 0.3333, 0.4988, 0.0133], ["C", 0.5004, 0.8333, 0.0128], ["C", 0.5014, 0.3321, 0.0122], ["C", 0.6656, 0.6652, 0.0136], ["C", 0.832, 0.0011, 0.0131], ["C", 0.6661, 0.1664, 0.014], ["C", 0.8354, 0.501, 0.0124], ["C", 0.9987, 0.8328, 0.0138], ["C", 0.0007, 0.3337, 0.0142], ["Si", 0.1668, 0.6668, 0.0545], ["Si", 0.333, 0.9998, 0.0542], ["Si", 0.1662, 0.1665, 0.0542], ["Si", 0.3334, 0.4997, 0.0544], ["Si", 0.5, 0.8333, 0.0541], ["Si", 0.5005, 0.3329, 0.054], ["Si", 0.6662, 0.6662, 0.0544], ["Si", 0.8328, 0.0001, 0.0544], ["Si", 0.6663, 0.1666, 0.0546], ["Si", 0.8337, 0.5003, 0.0541], ["Si", 0.9996, 0.8332, 0.0545], ["Si", 0.0003, 0.3334, 0.0548], ["C", 0.1667, 0.5, 0.0681], ["C", 0.3333, 0.8333, 0.0681], ["C", 0.1667, 1.0, 0.0681], ["C", 0.3333, 0.3333, 0.0681], ["C", 0.5, 0.6667, 0.0681], ["C", 0.5, 0.1667, 0.0681], ["C", 0.6667, 0.5, 0.0681], ["C", 0.8333, 0.8333, 0.0681], ["C", 0.6667, 1.0, 0.0681], ["C", 0.8333, 0.3333, 0.0681], ["C", 0.0, 0.6667, 0.0681], ["C", 0.0, 0.1667, 0.0681], ["Si", 0.1667, 0.5, 0.1091], ["Si", 0.3333, 0.8333, 0.1091], ["Si", 0.1667, 1.0, 0.1091], ["Si", 0.3333, 0.3333, 0.1091], ["Si", 0.5, 0.6667, 0.1091], ["Si", 0.5, 0.1667, 0.1091], ["Si", 0.6667, 0.5, 0.1091], ["Si", 0.8333, 0.8333, 0.1091], ["Si", 0.6667, 1.0, 0.1091], ["Si", 0.8333, 0.3333, 0.1091], ["Si", 0.0, 0.6667, 0.1091], ["Si", 0.0, 0.1667, 0.1091], ["C", 0.1667, 0.6667, 0.1228], ["C", 0.3333, 0.0, 0.1228], ["C", 0.1667, 0.1667, 0.1228], ["C", 0.3333, 0.5, 0.1228], ["C", 0.5, 0.8333, 0.1228], ["C", 0.5, 0.3333, 0.1228], ["C", 0.6667, 0.6667, 0.1228], ["C", 0.8333, 0.0, 0.1228], ["C", 0.6667, 0.1667, 0.1228], ["C", 0.8333, 0.5, 0.1228], ["C", 0.0, 0.8333, 0.1228], ["C", 0.0, 0.3333, 0.1228], ["Si", 0.1667, 0.6667, 0.1637], ["Si", 0.3333, 0.0, 0.1637], ["Si", 0.1667, 0.1667, 0.1637], ["Si", 0.3333, 0.5, 0.1637], ["Si", 0.5, 0.8333, 0.1637], ["Si", 0.5, 0.3333, 0.1637], ["Si", 0.6667, 0.6667, 0.1637], ["Si", 0.8333, 0.0, 0.1637], ["Si", 0.6667, 0.1667, 0.1637], ["Si", 0.8333, 0.5, 0.1637], ["Si", 0.0, 0.8333, 0.1637], ["Si", 0.0, 0.3333, 0.1637], ["C", 1.0, 0.5, 0.1772], ["C", 0.1667, 0.8333, 0.1772], ["C", 0.0, 0.0, 0.1772], ["C", 0.1667, 0.3333, 0.1772], ["C", 0.3333, 0.6667, 0.1772], ["C", 0.3333, 0.1667, 0.1772], ["C", 0.5, 0.5, 0.1772], ["C", 0.6667, 0.8333, 0.1772], ["C", 0.5, 1.0, 0.1772], ["C", 0.6667, 0.3333, 0.1772], ["C", 0.8333, 0.6667, 0.1772], ["C", 0.8333, 0.1667, 0.1772], ["Si", 1.0, 0.5, 0.2182], ["Si", 0.1667, 0.8333, 0.2182], ["Si", 0.0, 0.0, 0.2182], ["Si", 0.1667, 0.3333, 0.2182], ["Si", 0.3333, 0.6667, 0.2182], ["Si", 0.3333, 0.1667, 0.2182], ["Si", 0.5, 0.5, 0.2182], ["Si", 0.6667, 0.8333, 0.2182], ["Si", 0.5, 1.0, 0.2182], ["Si", 0.6667, 0.3333, 0.2182], ["Si", 0.8333, 0.6667, 0.2182], ["Si", 0.8333, 0.1667, 0.2182], ["C", 0.1667, 0.6667, 0.2319], ["C", 0.3333, 0.0, 0.2319], ["C", 0.1667, 0.1667, 0.2319], ["C", 0.3333, 0.5, 0.2319], ["C", 0.5, 0.8333, 0.2319], ["C", 0.5, 0.3333, 0.2319], ["C", 0.6667, 0.6667, 0.2319], ["C", 0.8333, 0.0, 0.2319], ["C", 0.6667, 0.1667, 0.2319], ["C", 0.8333, 0.5, 0.2319], ["C", 0.0, 0.8333, 0.2319], ["C", 0.0, 0.3333, 0.2319], ["H", 0.1667, 0.6667, 0.2551], ["H", 0.3333, 0.0, 0.2551], ["H", 0.1667, 0.1667, 0.2551], ["H", 0.3333, 0.5, 0.2551], ["H", 0.5, 0.8333, 0.2551], ["H", 0.5, 0.3333, 0.2551], ["H", 0.6667, 0.6667, 0.2551], ["H", 0.8333, 0.0, 0.2551], ["H", 0.6667, 0.1667, 0.2551], ["H", 0.8333, 0.5, 0.2551], ["H", 0.0, 0.8333, 0.2551], ["H", 0.0, 0.3333, 0.2551], ["O", 0.8348, 0.178, 0.6281], ["O", 0.6174, 0.5124, 0.6884], ["O", 0.7806, 0.0679, 0.8012], ["O", 0.5662, 0.6646, 0.7567], ["O", 0.4867, 0.7788, 0.8992], ["O", 0.6766, 0.6733, 0.9195], ["Sc", 0.624, 0.6845, 0.6618], ["Sc", 0.1658, 0.9813, 0.939], ["O", 0.3224, 0.2951, 0.6766], ["O", 0.1466, 0.9169, 0.8649], ["O", 0.4333, 0.1015, 0.8395], ["O", 0.8262, 0.6744, 0.9638], ["Sc", 0.5063, 0.1358, 0.9327], ["O", 0.5396, 0.1469, 0.7774], ["O", 0.1607, 0.3415, 0.9632], ["O", 0.8116, 0.2508, 0.8442], ["O", 0.6003, 0.094, 0.8996], ["Sc", 0.2956, 0.6026, 0.8831], ["O", 0.9804, 0.8412, 0.9163], ["Sc", 0.9433, 0.16, 0.8297], ["Sc", 0.0051, 0.6689, 0.9078], ["O", 0.5638, 0.9488, 0.8483], ["O", 0.5177, 0.5039, 0.631], ["Al", 0.1812, 0.5162, 0.9433], ["Sc", 0.4061, 0.9801, 0.8745], ["Sc", 0.5022, 0.5203, 0.7228], ["O", 0.3284, 0.6537, 0.9645], ["Sc", 0.0647, 0.8814, 0.7735], ["O", 0.6575, 0.8251, 0.63], ["O", 0.143, 0.1518, 0.9158], ["Al", 0.1123, 0.7582, 0.8459], ["O", 0.9841, 0.9882, 0.9643], ["O", 0.8888, 0.8728, 0.7822], ["O", 0.813, 0.1853, 0.6841], ["O", 0.8355, 0.4731, 0.9171], ["O", 0.3232, 0.1634, 0.6294], ["O", 0.3847, 0.5768, 0.8452], ["O", 0.326, 0.6667, 0.6294], ["O", 0.9419, 0.3027, 0.9152], ["Sc", 0.3318, 0.9908, 0.6564], ["Sc", 0.7231, 0.8876, 0.7737], ["Al", 0.3973, 0.1609, 0.7608], ["O", 0.3238, 0.162, 0.9637], ["O", 0.0137, 0.49, 0.9641], ["Sc", 0.0251, 0.0101, 0.8803], ["O", 0.5001, 0.3242, 0.9187], ["Al", 0.2165, 0.4639, 0.8257], ["O", 0.5048, 0.0115, 0.9646], ["O", 0.8545, 0.0085, 0.8614], ["O", 0.6599, 0.3216, 0.6305], ["O", 0.2774, 0.763, 0.8565], ["Sc", 0.5193, 0.3516, 0.6599], ["Sc", 0.3284, 0.3225, 0.934], ["O", 0.8399, 0.6935, 0.6317], ["Sc", 0.4229, 0.7655, 0.8273], ["Sc", 0.2139, 0.154, 0.7065], ["O", 0.8286, 0.9727, 0.9177], ["Sc", 0.2343, 0.0559, 0.8279], ["O", 0.344, 0.781, 0.7365], ["O", 0.2378, 0.1037, 0.7823], ["O", 0.058, 0.1387, 0.7347], ["O", 0.1298, 0.8346, 0.8115], ["O", 0.122, 0.1368, 0.8456], ["Sc", 0.286, 0.6155, 0.7043], ["O", 0.6739, 0.8245, 0.9642], ["Al", 0.8571, 0.3536, 0.9435], ["O", 0.0282, 0.0211, 0.6285], ["Sc", 0.379, 0.6596, 0.7658], ["O", 0.1554, 0.8294, 0.9647], ["Sc", 0.5279, 0.989, 0.7505], ["O", 0.0501, 0.1635, 0.6775], ["O", 0.1644, 0.9954, 0.6775], ["O", 0.4726, 0.6479, 0.6929], ["Sc", 0.9953, 0.308, 0.6585], ["O", 0.2603, 0.6084, 0.8013], ["Al", 0.1802, 0.1832, 0.649], ["O", 0.2813, 0.483, 0.7385], ["O", 0.0814, 0.812, 0.7356], ["O", 0.3162, 0.4983, 0.9193], ["O", 0.1323, 0.3134, 0.8023], ["O", 0.496, 0.4945, 0.9634], ["Sc", 0.6638, 0.1553, 0.6534], ["O", 0.1566, 0.3151, 0.6288], ["Sc", 0.1603, 0.6498, 0.6493], ["Sc", 0.6342, 0.1174, 0.8194], ["O", 0.2624, 0.8013, 0.6844], ["O", 0.3653, 0.0374, 0.7319], ["O", 0.6899, 0.3339, 0.963], ["O", 0.9983, 0.482, 0.629], ["O", 0.8407, 0.1934, 0.9651], ["Sc", 0.6687, 0.4978, 0.9356], ["O", 0.1601, 0.8295, 0.6297], ["O", 0.494, 0.9994, 0.6292], ["O", 0.1077, 0.4262, 0.8572], ["O", 0.5012, 0.1563, 0.6753], ["O", 0.8132, 0.861, 0.683], ["Sc", 0.508, 0.6885, 0.9355], ["O", 0.706, 0.9893, 0.7375], ["O", 0.9773, 0.6091, 0.8655], ["O", 0.3217, 0.0009, 0.913], ["O", 0.3807, 0.2983, 0.7419], ["Al", 0.8256, 0.8246, 0.9397], ["Sc", 0.6802, 0.9651, 0.8866], ["Sc", 0.9635, 0.8633, 0.6579], ["O", 0.1194, 0.497, 0.6799], ["Sc", 0.9708, 0.1533, 0.9367], ["O", 0.148, 0.6031, 0.9131], ["Sc", 0.924, 0.3932, 0.875], ["Sc", 0.19, 0.2794, 0.7629], ["O", 0.5106, 0.8609, 0.7865], ["Sc", 0.8665, 0.0525, 0.7047], ["Al", 0.2428, 0.8583, 0.7198]]}, "definitions": "The barrier for holes is the channel's valence edge less the insulator's, and that for electrons is the insulator's conduction edge less the channel's. By our own rule, the glass's valence edge passes over one filled level for every 20 anions, which in oxides usually puts it 0.2 to 0.7 eV under the highest, and with nitrogen can put it further. Its conduction edge passes over up to as many empty levels that are spread over fewer than ten atoms.", "run_times": ["r²SCAN and HSE06 on the channel's crystal (8 atoms): 8 s on 16 vCPUs (Intel Xeon).", "melt, quench and vibrations of the glass with PET-MAD, 6 runs (110 atoms): 2,242 to 2,596 s each on 4 vCPUs (AMD EPYC).", "r²SCAN relaxation of the glass in the DFT code, 6 runs (110 atoms): 73 to 520 s each on 16 vCPUs (AMD EPYC, Intel Xeon).", "levels of the glass in the DFT code, once with HSE06 and twice with dielectric-dependent PBE0, 6 runs (110 atoms): 226 to 497 s each on 16 vCPUs (AMD EPYC, Intel Xeon).", "melt and quench of the insulator on the channel with PET-MAD, 10 runs (280 atoms): 595 to 3,584 s each on 16 vCPUs (AMD EPYC, Intel Xeon).", "r²SCAN relaxation of the stack in the DFT code, 10 runs (376 atoms): 177 to 753 s each on 16 vCPUs (AMD EPYC, Intel Xeon)."]}